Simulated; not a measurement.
{"formula": "BiF3", "space_group": "P-3c1", "property": "orbital make-up of the electronic states", "method": {"name": "r²SCAN, with Löwdin's projections of the states", "program": "our DFT code", "known_error": "In our tests on 61 crystals, our DFT code and VASP agreed within 0.05 eV on a centre and 1 point on a share nine times in ten, but another choice of orbitals often changes a share by 10 to 60% of itself, and typically moves a centre by 0.1 eV, or by 0.3 for an early metal's d and 0.7 for a metal's p."}, "notes": ["Our DFT code projects the states on free atoms' orbitals, made orthogonal by Löwdin's method, and our own script averages over energy, so counts and shares are approximate.", "A shell's centre is the mean energy of the middle 80% of its filled states, over all its element's atoms, and its marks are the means around their 10% and 90% points. Its count includes its share of the bonds, so a formally empty shell has one too.", "What a shell has below the lowest energy that is counted, as in the 2s bands of N, O and F, is left out, so its count can be short.", "Energies are from the valence-band top, and states are counted down to −12 eV, or −17 for Bi 6s. A shell may have gaps between its marks, so its centre is a mean and needn't be a level. Weight in a distant band can pull a mark far out, and the centre too.", "The shares of the highest filled and the lowest empty state are means over any states that are degenerate with them. Those within 0.3 eV can differ, since a flatter band nearby can outweigh that state.", "The rest of the states lies in shells that aren't named, such as most elements' outer s, or in no orbital, as between the atoms.", "These states are calculated without spin–orbit coupling, which would split Bi 6p.", "The remaining notes are on the crystal's structure and ground state.", "Without spin–orbit coupling, the gap in r²SCAN of a compound of Pb, Bi or Po can be far wider than the real one, as it is in PbTe and Bi₂Te₃.", "With spin–orbit coupling a gap in r²SCAN is usually too narrow, so it needn't be nearer the real one than the gap without."], "caution": "The crystal's structure or ground state is in some doubt; see the notes after the results.", "values": {"filled_shells": {"Bi 6s": {"electrons_per_atom": 1.9, "centre_eV": -6.78, "lower_mark_eV": -8.8, "upper_mark_eV": -0.2}, "Bi 6p": {"electrons_per_atom": 0.9, "centre_eV": -3.64, "lower_mark_eV": -4.5, "upper_mark_eV": -2.3}, "F 2p": {"electrons_per_atom": 5.6, "centre_eV": -2.19, "lower_mark_eV": -4.2, "upper_mark_eV": -0.7}}, "shares_within_0.3_eV_of_the_valence_band_top_percent": {"F 2p": 75, "Bi 6s": 23, "the rest": 1}, "shares_within_0.3_eV_of_the_conduction_band_bottom_percent": {"Bi 6p": 75, "F 2p": 12, "Bi 6s": 1, "the rest": 12}, "shares_of_the_highest_filled_state_percent": {"F 2p": 75, "Bi 6s": 24, "the rest": 1}, "shares_of_the_lowest_empty_state_percent": {"Bi 6p": 76, "F 2p": 11, "Bi 6s": 2, "the rest": 11}}, "structure": {"cell": {"a": 7.042, "c": 7.173}, "sites": [["Bi", "6f", 0.3456, 0, 0.25], ["F", "2a", 0, 0, 0.25], ["F", "4d", "1/3", "2/3", 0.1811], ["F", "12g", 0.0644, 0.3749, 0.9203]], "relaxed_in": "r²SCAN", "starting_structure": "a calculated one from the Materials Cloud three-dimensional crystals database, as copied in the data set Massive Atomic Diversity"}, "ground_state": {"method": "r²SCAN", "program": "our DFT code", "energy_above_hull_meV_per_atom": 11, "magnetic_order": "none"}, "notes_on_the_results": {"notes": ["The remaining notes are on the crystal's structure and ground state.", "The crystal lies 11 meV per atom above another structure of this formula, in space group Pnma."]}, "run_times": {"this_property": ["Our DFT code, r²SCAN single point with density of states (24 atoms, 4×4×4 k-mesh, 648-point k-mesh for the density of states): 21 s on 16 vCPUs (AMD EPYC)."]}}